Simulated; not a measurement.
{"property": "binding energies and charge levels of a defect pair", "host": "cuprite Cu₂O", "formula": "Cu2O", "space_group": "Pn-3m", "defect": "Na on a site of Cu next to a vacancy of Cu", "symbol": "Na_Cu–v_Cu", "method": "The defects' values and the gaps are calculated by DFT, and not measured. The main ones are the hybrid HSE06's, with r²SCAN's beside them where those were obtained. The program is the DFT code (and for some runs version 0.2.0), a plane-wave PAW code, at 420 eV, with one mean-value k-point in each supercell. In every functional the cell is held at r²SCAN's lattice, and the host's sites and the distances between them are r²SCAN's. At each charge r²SCAN relaxed many starts in the small cell (sites, bonds made or broken, spins and random moves), and the best of those in the main cell. HSE06 then relaxed the best few at the charges that might be stable, with further starts where a carrier might settle on one atom. Charged cells have Kumagai and Oba's correction (Phys. Rev. B 89, 195205), by our own code, with the static permittivity. Band edges are the perfect crystal's in the same functional, a hybrid's from a coarse mesh plus r²SCAN's change to a fine one, and they aren't shifted to the measured gap. As a check of the size, r²SCAN's lowest structures were relaxed again in the large cell. There is no spin–orbit coupling, dispersion term or vibrational energy. Each run's spin is collinear and fixed. Open shells with no net spin were tried only on dangling bonds in a covalent crystal, or where some moments had turned over by themselves. Holes on separate anions were mostly tried only with parallel spins, so their net spin is undecided.", "known_error": "Against 60 measured levels of pairs, most of them in Si and none a deep one in an oxide, this method's HSE06 missed by 0.09 eV on average and by at most 0.42, so close levels or spins may be in the wrong order, and 14 of the 60 came out metastable or at or beyond a band's edge. Against 18 measured binding energies HSE06 missed by 0.21 eV on average and by at most 0.74, nearly always binding too strongly. Other functionals' values weren't checked against measurements. Levels in wide-gap oxides and nitrides are probably less sure, since they move with the share of exact exchange. The large cell moved about 95% of r²SCAN's levels and bindings by 0.09 eV or less, though it tends to move a layered host's further. Searching 61 defects again, with three times the random moves, found a lower state in HSE06 for 5 of them, by 0.2 to 0.5 eV, and at 7 of 183 stable charges.", "definitions": "The two parts are nearest neighbours of their kinds of site, and an interstitial lies beside its partner or on an atom beside it. A binding energy is the separate parts' energy less the pair's, so it's positive where they attract. At a fixed charge the parts share it in the cheapest way that their counted states allow, which may leave a hole (h⁺) or an electron (e⁻) to the crystal. At a given Fermi level each has its own stable charge, and electrons come and go at that level. A neutral defect is the lowest of its neutral state and its charged ones with their carriers given to the crystal, at the band's edge or self-trapped. Each charge has the lowest sites, shape and spin that were found for it, so a level may join states on unlike sites. Levels are thermodynamic. Stable charges, structures and unlabelled values are HSE06's. A level at or just beyond an edge is of a localised state, and may lie inside the real gap, above all where HSE06's is too narrow. Another functional's values are for the same charges, from its own valence band, and may lie outside its own gap. They're left out where no such state was obtained in it, or its lowest isn't counted. A state isn't counted if a carrier has over 30% of its weight spread on the far half of the atoms, so shallow, hydrogen-like levels are missing, and such a donor or acceptor shows as charged across the gap. Nor is one in which the host breaks down at an extreme charge, by joining its anions with more holes than the parts bring or by further atoms leaving their sites, though most that have a milder charge's shape do count, as do most pairs with v_O at +2. Such states weren't searched in full. A state's energy is its cell's less the perfect cell's, with its electrons exchanged at the valence band's top and no reservoir for its atoms. Its nearest atoms are in Å from its middle. An atom's moment is the spin in its share of the cell, which can be a neighbour's dangling bond's. A small v is a vacancy.", "notes_with_values_in_HSE06_unless_they_name_another_method": ["Some of these results are doubtful; see the notes after them."], "band_gap_eV": {"HSE06": 2.03, "r2SCAN": 0.79}, "binding_energies": {"at_fixed_charge": [{"reaction": "Na_Cu(0) + v_Cu(-1) → Na_Cu–v_Cu(-1)", "binding_eV": {"HSE06": 0.89, "r2SCAN": 0.91, "r2SCAN_in_the_large_cell": 0.9}}], "by_fermi_level_in_HSE06": [{"fermi_level": "the valence band's top", "reaction": "Na_Cu(0) + v_Cu(0) + e⁻ → Na_Cu–v_Cu(-1)", "binding_eV": {"HSE06": 0.58}}, {"fermi_level": "mid-gap", "reaction": "Na_Cu(0) + v_Cu(-1) → Na_Cu–v_Cu(-1)", "binding_eV": {"HSE06": 0.89}}, {"fermi_level": "the conduction band's bottom", "reaction": "Na_Cu(0) + v_Cu(-1) → Na_Cu–v_Cu(-1)", "binding_eV": {"HSE06": 0.89}}], "between_neutral_defects_in_HSE06": {"binding_eV": {"HSE06": 0.58}, "with_their_carriers_in_the_crystal": ["Na_Cu–v_Cu(-1)"]}}, "stable_charges_in_HSE06": [-1], "charge_transition_levels": [], "parts_alone": {"Na_Cu": {"stable_charges_in_HSE06": [0], "charge_transition_levels": []}, "v_Cu": {"stable_charges_in_HSE06": [0, -1], "charge_transition_levels": [{"transition": "(0/-1)", "above_valence_band_eV": {"HSE06": 0.32}, "below_conduction_band_in_HSE06_eV": 1.71}]}}, "states": [{"method": "HSE06", "charge": 0, "stable_for_fermi_levels_eV": null, "net_spin_μB": 1, "structure": "One Cu lies between the sites, with 4 O at 1.90 to 2.12 Å. One Na lies 0.33 Å from a 2-fold site of Cu, with 2 O at 2.15 to 2.16 Å. A 2-fold site of Cu is empty, 1.65 Å from the Cu and 2.68 Å from the Na. A 2-fold site of Cu is empty, 1.36 Å from the Cu and 4.95 Å from the Na. The two empty sites are 3.00 Å apart. Those two atoms are 3.76 Å apart. Its largest moments, in μB, are 0.68 on Cu.", "energy_eV": {"HSE06": 11761.692}, "of_which_Kumagai_Oba_correction_eV": 0}, {"method": "HSE06", "charge": -1, "stable_for_fermi_levels_eV": [0.0, 2.03], "net_spin_μB": 0, "structure": "One Na lies between the sites, with 4 O at 2.27 to 2.28 Å and 4 Cu at 2.79 Å. A 2-fold site of Cu is empty, 1.51 Å from the Na. A 2-fold site of Cu is empty, 1.50 Å from the Na. The two empty sites are 3.00 Å apart.", "energy_eV": {"HSE06": 11761.414}, "of_which_Kumagai_Oba_correction_eV": 0.419, "nearest_atoms": ["Na -0.01 0.00 0.00", "O 1.07 0.01 2.00", "O 1.07 -0.01 -2.00", "O -1.07 -2.01 -0.01", "O -1.08 2.02 0.01"], "next_state_found": {"method": "HSE06", "higher_by_eV": {"HSE06": 1.21}, "net_spin_μB": 0, "structure": "One Cu lies between the sites, with 4 O at 2.00 to 2.47 Å and 2 Cu at 2.53 to 2.57 Å. One Na lies 0.33 Å from a 2-fold site of Cu, with 2 O at 2.11 to 2.14 Å. A 2-fold site of Cu is empty, 1.76 Å from the Cu and 2.68 Å from the Na. A 2-fold site of Cu is empty, 1.26 Å from the Cu and 4.94 Å from the Na. The two empty sites are 3.00 Å apart. Those two atoms are 3.79 Å apart."}}], "search": {"charges_tried": [-3, -2, -1, 0, 1], "r2SCAN_relaxations_in_the_small_cell": 225, "r2SCAN_relaxations_in_the_main_cell": 19, "HSE06_relaxations": 5}, "host_crystal": {"lattice": "relaxed in r²SCAN", "primitive_cell_Å": ["4.2457 0.0000 0.0000", "0.0000 4.2457 0.0000", "0.0000 0.0000 4.2457"], "atoms_Å": ["Cu 0.0000 0.0000 0.0000", "Cu 0.0000 2.1228 2.1228", "Cu 2.1228 2.1228 0.0000", "Cu 2.1228 0.0000 2.1228", "O 1.0614 1.0614 1.0614", "O 3.1842 3.1842 3.1842"], "static_permittivity_in_r2SCAN_xx_yy_zz": [9.2, 9.2, 9.2], "supercells": {"small": {"atoms": 72, "nearest_image_Å": 10.4}, "main": {"atoms": 120, "nearest_image_Å": 12.7, "matrix": [[-2, 1, 2], [2, -2, 1], [2, 1, 2]], "k_point": [0.23, -0.23, 0.25]}, "large": {"atoms": 240, "nearest_image_Å": 15.9}}}, "notes_on_the_results": {"notes_with_values_in_HSE06_unless_they_name_another_method": ["v_Cu(0) has more of the host's atoms off their sites than at -1, so its further carriers may be held by the rearranged host as much as by the defect."]}, "run_times": ["search of many r²SCAN relaxations, four at a time, in the small cell, 8 runs (71 to 72 atoms): 619 to 1,770 s each on 16 vCPUs (AMD EPYC).", "r²SCAN relaxation, in the main cell, 20 runs: 57 to 222 s each on 8 vCPUs (AMD EPYC, Intel Xeon).", "HSE06 band edges, in the primitive cell (6 atoms): 10 s on 32 vCPUs (AMD EPYC).", "r²SCAN band edges, in the primitive cell, 2 runs (6 atoms): 4 to 7 s each on 32 vCPUs (AMD EPYC).", "HSE06 relaxation, in the main cell, 6 runs: 5 to 18 s each on one H100.", "r²SCAN relaxation, in the large cell, 2 runs: 5 to 6 s each on one H100."]}